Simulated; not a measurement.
{"formula": "AuGaTe2", "space_group": "Ibam", "property": "electric field gradients and quadrupole couplings", "method": {"name": "r²SCAN+rVV10", "program": "dft", "known_error": "These runs use's own PAW data, which differ from the ground state's."}, "notes": ["The gradients are for atoms at rest. Vzz is the tensor's principal value of largest size. A coupling is the size of eQVzz/h, for the isotope's tabulated quadrupole moment Q (Stone, IAEA, INDC(NDS)-0833, 2021).", "Spin–orbit coupling is left out, which can move the gradients at and beside Au and Te. In our tests it moved some heavy elements' by next to nothing, and Bi's in Bi₂Se₃ by over half."], "caution": "Some of these results are doubtful; see the notes after them.", "values": {"sites": {"Au": {"Vzz_1e21_V_per_m2": -41.1, "asymmetry": 0.01, "Vzz_axis": "towards a neighbouring Te", "isotope": "197Au", "quadrupole_coupling_size_MHz": 543, "highest_NQR_line_MHz": 272}, "Ga": {"Vzz_1e21_V_per_m2": 0.4, "asymmetry": 0.99, "isotope": "69Ga", "quadrupole_coupling_size_MHz": 1.67, "highest_NQR_line_MHz": 0.959}, "Te": {"Vzz_1e21_V_per_m2": -16.0, "asymmetry": 0.05}}}, "structure": {"cell": {"a": 7.193, "b": 9.606, "c": 6.633}, "sites": [["Au", "4c", 0, 0, 0], ["Ga", "4b", 0.5, 0, 0.25], ["Te", "8j", 0.2017, 0.347, 0]], "relaxed_in": "r²SCAN+rVV10", "starting_structure": "a guess, made by putting other elements into another crystal's structure, and relaxing or resizing it with learned potentials"}, "ground_state": {"method": "r²SCAN+rVV10", "program": "dft", "energy_above_hull_meV_per_atom": 3, "magnetic_order": "none"}, "notes_on_the_results": {"notes": ["Among the atoms of Au, Vzz lies along 2 different directions.", "By Löwdin's projections in the DFT code, Au's d orbitals hold 9.77 electrons, and dxy + dx²−y² − (dxz + dyz)/2 − dz² is +0.16, with z along the axis of Vzz. These counts move charge from anions to cations, so they compare only between sites with like neighbours, and to about 0.03 electron. A positive imbalance makes Vzz more positive, but uneven p orbitals, which aren't counted, often outweigh it.", "The gradient at Au is less sure than the known error says. Those of linear gold(I) were 11 to 38% too small, and those of square-planar gold(III) up to 1.9 mm/s off, most of all where the measured one is near zero.", "At Ga and Te, a coarser mesh of k-points may change the gradient by up to a quarter, or by 0.04 × 10²¹ V/m² where it is small.", "Where the asymmetry is near 1, Vzz's sign and axis say little.", "The remaining notes are on the crystal's structure and ground state.", "The ground state's bands, in r²SCAN+rVV10, touch or overlap only slightly, and that functional can close a real gap."]}, "run_times": {"this_property": ["r²SCAN+rVV10 single point with electric field gradients (8 atoms, 1,728 k-points): 2.2 min on 4 vCPUs (Intel Xeon).", "r²SCAN+rVV10 single point with electric field gradients on a coarser k-mesh as a check (8 atoms, 10×10×10 k-mesh): 25 s on 4 vCPUs (AMD EPYC).", "r²SCAN+rVV10 single point (8 atoms, 384 k-points): 41 s on 4 vCPUs (AMD EPYC).", "Together these used 13 vCPU-minutes."]}}